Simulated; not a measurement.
{"material": "4 layers of InSe, stacked as AbbA CaaC AccA CbbC", "series": ["4 layers of InSe: the stacking changes"], "method": "Plane-wave PAW DFT in VASP, with static nuclei and a dipole correction, for a free-standing stack. It's relaxed in r²SCAN+rVV10 at 380 eV and 9×9 k-points, and again in each of rev-vdW-DF2, optB86b-vdW and LDA, on that method's own lattice. The lattice is the lone layer's. HSE06-D3(BJ) gives single points on the r²SCAN+rVV10 structures, at 350 eV and 6×6 k-points. Levels are generalised Kohn–Sham ones, on the mesh and the lines of symmetry, or for HSE06 on its mesh and at the main method's edges and valleys. Spin–orbit coupling is left out unless it's named, and starts with spin were tried in r²SCAN+rVV10. Each layer's type of structure is assumed, and it may never have been made in that form. The stacking is chosen, and keeps its threefold symmetry. It needn't be the lowest. The FFT grids are set by hand, so that compared runs share them, and VASP warns wherever one is under its accurate size.", "definitions": "A stacking's letters are its planes' sites from the bottom, with capitals for the anions and a space between layers. Two layers are parallel if the sites run the same way from the first plane of each to its second. The binding energy is against the layers alone on the same lattice, per area of one interface, and a spacing is between the facing planes of atoms. The potential's step is the electrostatic potential in the vacuum above less that below, and so is positive where the dipole points up. An electron's vacuum level is that much higher below than above. The polarisation is the dipole per area, which is ε₀ times the step. The moved electrons are those that cross the middle of a gap as the layers are put together.", "known_errors": ["Against measurements, r²SCAN+rVV10's mean absolute error, as a share of their mean, is 16% for the steps of BN's and four dichalcogenides' parallel stacks of 2 to 6 layers (chiefly Wang et al., arXiv:2108.07659, and Cao et al., arXiv:2407.20303; 14 values, mostly too low; 18% in changes between like cases, with 13 of 16 the right way; mark met); 0.3% for hexagonal layers' lattice constants, against their bulk crystals' (11 values, mostly too high; 2.2% in changes between like cases, with 53 of 53 the right way; mark met); 1.6% for the distances between layers' middles, against their bulk crystals' (13 values, mostly too high; 3.4% in changes between like cases, with 67 of 67 the right way; mark met). The marks are our own, and were set beforehand.", "r²SCAN+rVV10's steps are 10% off measured ones in bilayers and 20% in thicker stacks, for BN and dichalcogenides. It puts MoS₂'s above those of WS₂, MoSe₂ and WSe₂, where the one study of all four puts it lowest.", "The LDA has no long-range dispersion. Its binding energies in an early sample of bilayers differ from r²SCAN+rVV10's by 34% (144 cases, mostly below, and 50% at worst).", "Band edges and gaps weren't checked against measurements. These methods' gaps, HSE06's included, are usually under a free layer's quasiparticle gap."], "layers": [{"layer": "InSe", "structure": "of GaSe's type", "r²SCAN+rVV10": {"own_lattice_constant_A": 4.005, "strain_percent": 0.0, "size_of_its_own_step_V": 0.0}}], "each_layer_against_the_one_below": ["parallel", "antiparallel", "parallel"], "lattice_constant_A": {"r²SCAN+rVV10": 4.005, "rev-vdW-DF2": 4.035, "optB86b-vdW": 4.022, "LDA": 3.951}, "binding_energy_meV_per_A2": {"r²SCAN+rVV10": 14.86, "LDA": 10.07}, "spacings_from_the_bottom_A": {"r²SCAN+rVV10": [3.12, 3.16, 3.12], "rev-vdW-DF2": [3.006, 3.075, 3.006], "optB86b-vdW": [3.008, 3.071, 3.008], "LDA": [2.876, 2.954, 2.876]}, "potential's_step_mV": {"r²SCAN+rVV10": 0.0, "rev-vdW-DF2": 0.0, "optB86b-vdW": 0.0, "LDA": 0.0, "HSE06-D3(BJ)": 0.0}, "methods_agree_on_its_sign": "too small to tell", "polarisation_pC_per_m": {"r²SCAN+rVV10": 0.0, "rev-vdW-DF2": 0.0, "optB86b-vdW": 0.0, "LDA": 0.0, "HSE06-D3(BJ)": 0.0}, "rise_of_the_mean_potential_at_the_atoms_from_each_layer_to_the_next_mV": {"r²SCAN+rVV10": [15.3, 0.0, -15.2], "rev-vdW-DF2": [28.9, 0.0, -28.9], "rev-vdW-DF2 with spin–orbit coupling": [29.1, 0.0, -29.1], "optB86b-vdW": [27.8, 0.0, -27.7], "LDA": [33.7, 0.0, -33.8], "HSE06": [12.9, 0.0, -12.9]}, "electrons_moved_up_across_each_gap_1e12_per_cm2": {"r²SCAN+rVV10": [-0.43, 0.0, 0.43]}, "gap_eV": {"r²SCAN+rVV10": 1.187, "rev-vdW-DF2": 0.616, "rev-vdW-DF2 with spin–orbit coupling": 0.6, "optB86b-vdW": 0.691, "LDA": 0.704, "HSE06": 1.52}, "valence_and_conduction_edges_against_the_vacuum_above_eV": {"r²SCAN+rVV10": [-5.729, -4.542], "rev-vdW-DF2": [-5.646, -5.029], "rev-vdW-DF2 with spin–orbit coupling": [-5.621, -5.02], "optB86b-vdW": [-5.62, -4.929], "LDA": [-5.57, -4.866], "HSE06": [-5.936, -4.416]}, "their_places": {"r²SCAN+rVV10": ["0.11 of the way from Γ to K, with 15%, 35%, 35% and 15% on the layers from the bottom", "Γ, with 20%, 30%, 30% and 20% on the layers from the bottom"], "rev-vdW-DF2 with spin–orbit coupling": ["0.12 of the way from Γ to K, with 18%, 32%, 32% and 18% on the layers from the bottom", "Γ, with 24%, 26%, 26% and 24% on the layers from the bottom"], "HSE06": ["0.11 of the way from Γ to K, with 15%, 35%, 35% and 15% on the layers from the bottom", "Γ, with 20%, 30%, 30% and 20% on the layers from the bottom"]}, "r²SCAN+rVV10_structure": {"cell_A": [[3.4685, -2.0026, 0.0], [3.4685, 2.0026, 0.0], [0.0, 0.0, 45.0]], "fractional_positions": {"Se": "0.0000 0.0000 0.1579; 0.0000 0.0000 0.2767; 0.6667 0.6667 0.3461; 0.6667 0.6667 0.4649; 0.0000 0.0000 0.5351; 0.0000 0.0000 0.6539; 0.6667 0.6667 0.7233; 0.6667 0.6667 0.8421", "In": "0.3333 0.3333 0.1864; 0.3333 0.3333 0.2483; 0.0000 0.0000 0.3745; 0.0000 0.0000 0.4365; 0.6667 0.6667 0.5635; 0.6667 0.6667 0.6255; 0.3333 0.3333 0.7517; 0.3333 0.3333 0.8136"}}, "run_times": ["r²SCAN+rVV10 relaxation in VASP, 3 runs (4 atoms): 139 to 314 s each on 8 vCPUs (AMD EPYC, Intel Xeon).", "r²SCAN+rVV10 relaxation in VASP (16 atoms): 1,707 s on 16 vCPUs (AMD EPYC).", "r²SCAN+rVV10 single point and bands in VASP (16 atoms): 891 s on 32 vCPUs (AMD EPYC).", "rev-vdW-DF2 relaxation in VASP, 2 runs (4 atoms): 170 to 203 s each on 8 vCPUs (AMD EPYC).", "rev-vdW-DF2 relaxation in VASP (16 atoms): 416 s on 16 vCPUs (AMD EPYC).", "rev-vdW-DF2 single point and bands in VASP (16 atoms): 334 s on 16 vCPUs (AMD EPYC).", "rev-vdW-DF2 single point and bands with spin–orbit coupling in VASP (16 atoms): 1,105 s on 32 vCPUs (AMD EPYC).", "optB86b-vdW relaxation in VASP, 2 runs (4 atoms): 135 to 178 s each on 8 vCPUs (AMD EPYC).", "optB86b-vdW relaxation in VASP (16 atoms): 419 s on 16 vCPUs (Intel Xeon).", "optB86b-vdW single point and bands in VASP (16 atoms): 402 s on 16 vCPUs (Intel Xeon).", "LDA relaxation in VASP, 2 runs (4 atoms): 49 to 68 s each on 8 vCPUs (AMD EPYC).", "LDA relaxation in VASP (16 atoms): 337 s on 16 vCPUs (AMD EPYC).", "LDA single point and bands in VASP (16 atoms): 217 s on 16 vCPUs (AMD EPYC).", "r²SCAN+rVV10 single points with spin in VASP (16 atoms): 1,773 s on 16 vCPUs (AMD EPYC).", "r²SCAN+rVV10 single points of the layers, together and alone, in VASP (16 atoms): 1,186 s on 16 vCPUs (Intel Xeon).", "HSE06-D3(BJ) single point in VASP (16 atoms): 2,458 s on 32 vCPUs (AMD EPYC)."]}